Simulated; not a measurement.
{"formula": "C8H22I4N2Pb", "space_group": "P2_1/c", "property": "spin–orbit splittings at the band edges", "method": {"name": "r²SCAN with spin–orbit coupling", "program": "dft", "known_error": "In our tests on 11 semiconductors with no atom heavier than tellurium, r²SCAN's split-off energies were typically 5% under the measured ones (in Carrier and Wei, arXiv:cond-mat/0403409), while its gaps are usually too narrow, and its spin splittings have had only one test against measurement (Sakano et al., arXiv:1205.3005)."}, "notes": ["The bands, and so the gap, were made self-consistent with spin–orbit coupling, with no atom moved.", "The crystal has an inversion, which with time reversal keeps every level twofold, so no band's spins are split.", "The remaining notes are on the crystal's structure and ground state.", "Without spin–orbit coupling, the gap in r²SCAN+rVV10 of a halide of Tl or Pb is typically about 10% too narrow.", "With spin–orbit coupling a gap in r²SCAN+rVV10 is usually too narrow, so it needn't be nearer the real one than the gap without."], "caution": "The crystal's structure or ground state is in some doubt; see the notes after the results.", "values": {"r²SCAN_gap_without_the_coupling_eV": 2.54, "r²SCAN_gap_with_the_coupling_eV": 1.78, "valence_top_at": "Γ", "conduction_bottom_at": "Γ", "valence_spin_splitting_meV": 0, "valence_spin_splitting_coefficient_α_eV_Å": 0, "conduction_spin_splitting_meV": 0, "conduction_spin_splitting_coefficient_α_eV_Å": 0}, "structure": {"cell": {"a": 13.538, "b": 8.207, "c": 9.015, "beta": 106.07}, "sites": [["N", "4e", 0.2051, 0.0134, 0.4968], ["H", "4e", 0.1465, 0.5349, 0.0355], ["H", "4e", 0.185, 0.4911, 0.878], ["H", "4e", 0.212, 0.1353, 0.5278], ["H", "4e", 0.2882, 0.7045, 0.0404], ["H", "4e", 0.2855, 0.5815, 0.2937], ["H", "4e", 0.3576, 0.5332, 0.0024], ["H", "4e", 0.3501, 0.0909, 0.7528], ["H", "4e", 0.4358, 0.7564, 0.2908], ["H", "4e", 0.4318, 0.6299, 0.5415], ["H", "4e", 0.4431, 0.1632, 0.9745], ["H", "4e", 0.502, 0.5861, 0.2492], ["Pb", "2a", 0, 0, 0], ["C", "4e", 0.3037, 0.5752, 0.0647], ["C", "4e", 0.3426, 0.541, 0.2361], ["C", "4e", 0.4452, 0.6245, 0.3087], ["C", "4e", 0.4875, 0.5896, 0.4812], ["I", "4e", 0.0458, 0.6808, 0.2102], ["I", "4e", 0.2421, 0.0702, 0.1247]], "relaxed_in": "r²SCAN+rVV10", "starting_structure": "a measured one from the Crystallography Open Database"}, "ground_state": {"method": "r²SCAN+rVV10", "program": "dft", "energy_above_hull_meV_per_atom": 44, "magnetic_order": "none"}, "notes_on_the_results": {"notes": ["Without the coupling, neither edge is a threefold level that lies clear of the other bands, so no split-off energy is given.", "The remaining notes are on the crystal's structure and ground state.", "The ground state's band edges weren't searched for again with spin–orbit coupling, so its gap with that may be too wide."]}, "run_times": {"this_property": ["r²SCAN single point, 2 runs (74 atoms): 11 s (12 k-points) and 25 s (48 k-points) on 16 vCPUs (AMD EPYC).", "r²SCAN single point with band energies, 2 runs (74 atoms, 12 k-points): 14 s (bands at 5 k-points) and 29 s (bands at 43 k-points) on 16 vCPUs (AMD EPYC).", "r²SCAN+SOC single point with band energies (74 atoms, 12 k-points, with a search for the band edges over many further k-points): 42 s on 16 vCPUs (AMD EPYC).", "Together these used 32 vCPU-minutes."]}}